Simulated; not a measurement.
{"conductor": "Mo (bcc)", "grain_boundary": "asymmetric 33.6° boundary (-2 -13 5)/(-3 -3 2) (Σ33)", "guest": "O", "series": ["One O atom in each repeat of the asymmetric 33.6° boundary (-2 -13 5)/(-3 -3 2) (Σ33) of Mo (bcc)"], "method_of_the_energies": "Plane-wave PAW DFT in our DFT code, at 0 K, without vibrations or spin–orbit coupling. The periodic cell has 282 atoms, and two boundaries about 16 Å apart, which an inversion makes alike. r²SCAN relaxed its atoms (to 0.015 eV/Å, on a coarser mesh, and without the program's test for saddles) and its third vector. The energies are single points on a mesh of 16 k-points in the whole zone, in a single layer along the normal, with a Gaussian smearing of 0.15 eV extrapolated to none, and with the search for lower electronic states on. Those in PBEsol and RPBE are on r²SCAN's structures, scaled evenly to each method's own bulk volume. The plane waves fade out smoothly around 540 eV in r²SCAN, 510 eV in PBEsol and 510 eV in RPBE. The segregation energy is the cost of moving the guest to the boundary from the perfect crystal, so a negative one favours the boundary. In the perfect crystal the guest has the lowest of 3 forms that r²SCAN relaxed, in holes that a learned potential proposed or in an atom's place. That cell is fixed, and has 144 sites and 64 k-points. Any of the host's atoms that are gained or lost count at the bulk's energy. The clean boundary has the same cutoffs and k-points.", "method_of_the_resistance": "Landauer transmission at zero bias between two semi-infinite perfect crystals, from plane-wave PAW DFT in our DFT code, in r²SCAN, PBEsol and LAK (the meta-GGA of Lebeda, Aschebrock and Kümmel), all on one structure. The junction's potential comes from a slab of 407 atoms, with about 15 Å or more of each crystal, k-points that span 38 Å or more, a Gaussian smearing of 0.1 eV and no search for lower electronic states. Each crystal's potential comes from a bulk run of its own. The plane waves fade out smoothly around 540 eV in r²SCAN, 510 eV in PBEsol and 570 eV in LAK. The conductance per area, G, is averaged over the electrons' energies at 300 K, with the atoms at rest, and is summed over 42 inequivalent k-points in r²SCAN, on a fixed mesh of 10×8. With G₁ and G₂ the perfect crystals' ballistic conductances, the specific resistance is 1/G − (1/G₁ + 1/G₂)/2, a formula that takes the arriving electrons' directions to be randomised. 1 fΩ m² is 10⁻¹⁵ Ω m². The junction is one boundary of the periodic cell, cut midway to the next on each side, and not relaxed again. The program's second, refined self-consistent run was left out.", "structure_found_by": "The clean boundary is the lowest that r²SCAN relaxed after a search on learned potentials. The learned potential PET-MAD relaxed one O atom in each of 231 of the boundary's holes, which gave 90 unlike sites that lie within 4 Å of its plane and beside a disturbed atom. This series takes that potential's three lowest, and others spread evenly over its ranks. This one was number 2 from the lowest, and r²SCAN relaxed it, with no annealing. The guests repeat with the cell.", "tests": "For three lone O and C atoms at such boundaries in Ru and Cu, finer meshes at the boundary changed the segregation energy by at most 0.025 eV (2.5%). A finer sum over k-points, with 15 Å of each crystal in place of 11, changed the added resistance by at most 3% of itself. Thicker grains weren't tested with a guest. Without one, grains about 1.7 times as thick changed the resistance by 7% in MoSi2, by 4% in Cu and by under 2% in seven other conductors. On 15 ordered grain boundaries in 11 conductors, 25 Å of each crystal in the slab changed the resistance by at most 0.5%. As a second code, SIESTA with TBtrans repeated 21 of our smaller general boundaries and faults in PBEsol, on the same structures and by the same formula. Of those, 9 had guests, and all were drawn at random. Our DFT code's whole resistance differed from SIESTA's by a median 0.9%, and by at most 19%.", "lab_check": "We found no usable measurement of what a known amount of an impurity adds to a boundary's resistance. On elemental metals' clean boundaries this method missed its lab check, as in earlier studies, since real polycrystals resisted up to several times as much. These energies haven't been compared with measurements.", "geometry": {"chosen": "At random, from the boundaries with unlike planes on the two sides that fit a small periodic cell, are turned by over 15° and lie over 10° from a symmetric one, leaving out those near Σ3 to Σ11. It stands for a general boundary, but isn't a draw from a real film's.", "lower grain": {"plane": "(-2 -13 5)", "along_x": "[-1 -1 -3]"}, "upper grain": {"plane": "(-3 -3 2)", "along_x": "[-1 -1 -3]"}, "disorientation_deg": 33.6, "that_smallest_equivalent_rotation's_axis_from_the_boundary's_normal_deg": 90, "sigma": 33, "largest_strain_of_either_grain_in_the_plane_percent": 0.0, "r²SCAN_lattice_constants_A": [3.151, 3.151, 3.151]}, "guests_per_nm2": 0.72, "segregation_energy_eV": {"r²SCAN": -2.58, "PBEsol": -2.56, "RPBE": -2.43}, "resistance": {"r²SCAN": {"specific_resistance_fOhm_m2": 0.889, "conductance_per_fOhm_m2": 0.5841, "perfect_crystal's_ballistic_conductance_per_fOhm_m2": {"lower grain": 1.22, "upper grain": 1.21}, "percent_of_channels_reflected": {"lower grain": 52.2, "upper grain": 51.6}, "percent_that_must_reflect_for_want_of_a_channel_at_the_same_wavevector_of_this_cell": {"lower grain": 6.0, "upper grain": 4.0}, "change_in_the_resistance_on_every_other_k_point_percent": 1.6}, "PBEsol": {"specific_resistance_fOhm_m2": 0.856, "conductance_per_fOhm_m2": 0.6051, "perfect_crystal's_ballistic_conductance_per_fOhm_m2": {"lower grain": 1.27, "upper grain": 1.24}, "percent_of_channels_reflected": {"lower grain": 52.2, "upper grain": 51.4}, "percent_that_must_reflect_for_want_of_a_channel_at_the_same_wavevector_of_this_cell": {"lower grain": 5.0, "upper grain": 4.0}, "change_in_the_resistance_on_every_other_k_point_percent": 1.8}, "LAK": {"specific_resistance_fOhm_m2": 0.943, "conductance_per_fOhm_m2": 0.557, "perfect_crystal's_ballistic_conductance_per_fOhm_m2": {"lower grain": 1.18, "upper grain": 1.17}, "percent_of_channels_reflected": {"lower grain": 52.8, "upper grain": 52.3}, "percent_that_must_reflect_for_want_of_a_channel_at_the_same_wavevector_of_this_cell": {"lower grain": 6.0, "upper grain": 5.0}, "change_in_the_resistance_on_every_other_k_point_percent": 0.8}}, "its_range_across_methods_as_percent_of_their_mean": 9.7, "resistivity_that_one_such_boundary_across_a_line_every_10_nm_would_add_uOhm_cm": {"r²SCAN": 8.89, "PBEsol": 8.56, "LAK": 9.43}, "the_clean_boundary": {"r²SCAN_energy_J_m2": 2.08, "specific_resistance_fOhm_m2": {"r²SCAN": 0.838, "PBEsol": 0.813, "LAK": 0.886}}, "added_resistance": {"fOhm_m2": {"r²SCAN": 0.05, "PBEsol": 0.043, "LAK": 0.056}, "as_percent_of_the_clean": {"r²SCAN": 6.0, "PBEsol": 5.3, "LAK": 6.3}, "agreement": "Every method has the resistance rise.", "fOhm_m2_on_every_other_k_point": {"r²SCAN": 0.053, "PBEsol": 0.048, "LAK": 0.054}}, "the_boundary": {"about": "In r²SCAN, against the perfect crystal with as many atoms. An atom is disturbed if its dozen or so nearest neighbours lie, as a root mean square, over 0.27 Å from their places on either side. Those counts, the distances and the holes are of the host's atoms alone. A guest's neighbours reach to 1.25 times its shortest bond to another element, allowing for the atoms' sizes.", "guests": [{"height_over_the_boundary's_plane_A": -0.5, "neighbours_A": [["Mo", 2.05], ["Mo", 2.07], ["Mo", 2.11], ["Mo", 2.12], ["Mo", 2.15]], "Voronoi_volume_A3": 11.5, "Bader_charge_e": -1.25}], "the_guest_in_the_bulk": {"sort": "an added atom", "neighbours_A": [["Mo", 1.94], ["Mo", 1.94], ["Mo", 2.12], ["Mo", 2.2], ["Mo", 2.28], ["Mo", 2.42]], "Voronoi_volume_A3": 9.8, "Bader_charge_e": -1.28}, "farthest_that_a_host_atom_moved_A": 0.45, "with_the_guests": {"repeat's_area_A2": 139.7, "excess_volume_A3_per_A2": 0.28, "disturbed_atoms_per_nm2": 30.1, "thickness_of_their_layer_A": 5.4, "change_in_pairs_within_3.8_A_per_nm2": {"Mo–Mo": -10.7}, "shortest_distances_A": {"Mo–Mo": {"here": 2.5, "in_the_bulk": 2.73}}, "roomiest_hole's_distance_to_its_atoms_A": {"here": 2.24, "in_the_bulk": 1.76}}, "clean": {"repeat's_area_A2": 139.7, "excess_volume_A3_per_A2": 0.24, "disturbed_atoms_per_nm2": 31.5, "thickness_of_their_layer_A": 5.3, "change_in_pairs_within_3.8_A_per_nm2": {"Mo–Mo": -8.6}, "shortest_distances_A": {"Mo–Mo": {"here": 2.5, "in_the_bulk": 2.73}}, "roomiest_hole's_distance_to_its_atoms_A": {"here": 2.09, "in_the_bulk": 1.76}}}, "structure": {"repeat_in_the_plane_A": [[10.4499, 0.0, 0.0], [0.0, 13.3676, 0.0]], "lower_crystal": {"fills_the_heights_below_A": 0.0, "vectors_A": [[-5.225, 0.0, 0.0], [0.0, -13.3676, 0.0], [0.475, 5.1985, 0.2239]], "atoms_A": [["Mo", 7.6, 4.085, -0.112]]}, "atoms_between_A": [["Mo", 2.847, 9.283, 0.106], ["Mo", 8.073, 9.283, 0.108], ["Mo", 8.553, 1.113, 0.34], ["Mo", 3.329, 1.113, 0.342], ["Mo", 9.025, 6.314, 0.564], ["Mo", 3.801, 6.315, 0.565], ["Mo", 4.271, 11.51, 0.778], ["Mo", 9.496, 11.51, 0.782], ["Mo", 4.754, 3.344, 1.013], ["Mo", 9.975, 3.342, 1.014], ["Mo", 0.001, 8.539, 1.226], ["Mo", 5.226, 8.541, 1.227], ["Mo", 0.474, 0.371, 1.451], ["Mo", 5.702, 0.373, 1.456], ["Mo", 0.955, 5.569, 1.681], ["Mo", 6.18, 5.569, 1.683], ["Mo", 6.646, 10.773, 1.912], ["Mo", 1.423, 10.77, 1.912], ["Mo", 1.9, 2.602, 2.131], ["Mo", 7.123, 2.605, 2.14], ["Mo", 7.6, 7.797, 2.345], ["Mo", 2.377, 7.795, 2.348], ["Mo", 2.854, 12.997, 2.577], ["Mo", 8.076, 13.002, 2.578], ["Mo", 3.338, 4.826, 2.797], ["Mo", 8.56, 4.828, 2.806], ["Mo", 3.794, 10.025, 3.016], ["Mo", 9.017, 10.028, 3.016], ["Mo", 9.494, 1.861, 3.258], ["Mo", 4.28, 1.863, 3.261], ["Mo", 4.746, 7.051, 3.472], ["Mo", 9.976, 7.051, 3.475], ["Mo", -0.01, 12.246, 3.686], ["Mo", 5.219, 12.251, 3.689], ["Mo", 0.49, 4.084, 3.935], ["Mo", 5.716, 4.092, 3.95], ["Mo", 0.945, 9.273, 4.129], ["Mo", 6.168, 9.282, 4.134], ["Mo", 1.415, 1.103, 4.333], ["Mo", 6.645, 1.12, 4.356], ["Mo", 7.122, 6.293, 4.576], ["Mo", 1.895, 6.282, 4.581], ["Mo", 2.363, 11.509, 4.837], ["Mo", 7.584, 11.511, 4.843], ["Mo", 2.863, 3.362, 5.016], ["Mo", 8.086, 3.366, 5.054], ["Mo", 8.553, 8.549, 5.243], ["Mo", 3.319, 8.549, 5.25], ["Mo", 3.81, 0.376, 5.483], ["Mo", 9.025, 0.372, 5.487], ["Mo", 4.284, 5.535, 5.702], ["Mo", 9.525, 5.531, 5.705], ["Mo", 9.918, 10.743, 5.912], ["Mo", 4.693, 10.748, 5.913], ["Mo", 10.415, 2.603, 6.16], ["Mo", 5.232, 2.638, 6.213], ["Mo", 5.693, 7.838, 6.337], ["Mo", 0.473, 7.824, 6.367], ["Mo", 0.934, 12.991, 6.547], ["Mo", 6.161, 13.004, 6.56], ["Mo", 6.71, 4.811, 6.918], ["Mo", 1.441, 4.755, 6.929], ["Mo", 1.865, 9.958, 7.039], ["Mo", 7.091, 9.962, 7.048], ["Mo", 2.361, 1.875, 7.102], ["Mo", 7.621, 1.958, 7.217], ["Mo", 8.085, 7.093, 7.354], ["Mo", 2.857, 7.049, 7.365], ["Mo", 3.226, 12.406, 7.758], ["Mo", 8.452, 12.407, 7.77], ["Mo", 9.037, 4.045, 8.158], ["Mo", 9.405, 9.127, 8.307], ["Mo", 4.163, 9.134, 8.314], ["Mo", 5.056, 1.086, 8.376], ["Mo", 10.247, 1.049, 8.392], ["Mo", 0.094, 6.311, 8.436], ["Mo", 5.332, 6.381, 8.441], ["O", 2.211, 3.443, 8.453], ["Mo", 4.16, 4.084, 8.549], ["Mo", 0.257, 11.43, 8.611], ["Mo", 5.483, 11.438, 8.614], ["Mo", 7.87, 6.224, 9.684], ["Mo", 7.899, 1.791, 9.711], ["Mo", 2.653, 1.788, 9.711], ["Mo", 2.662, 6.322, 9.748], ["Mo", 7.957, 10.781, 9.749], ["Mo", 2.73, 10.79, 9.753], ["Mo", 1.317, 8.57, 10.015], ["Mo", 6.565, 8.554, 10.038], ["Mo", 6.466, 3.984, 10.056], ["Mo", 1.201, 4.074, 10.192], ["Mo", 1.401, 13.019, 10.35], ["Mo", 6.616, 13.019, 10.352], ["Mo", 5.068, 1.859, 10.943], ["Mo", 10.307, 1.883, 10.949], ["Mo", 5.057, 6.263, 10.966], ["Mo", 10.27, 6.289, 10.969], ["Mo", 5.113, 10.678, 11.027], ["Mo", 10.333, 10.683, 11.03], ["Mo", 8.88, 8.484, 11.539], ["Mo", 8.86, 4.038, 11.545], ["Mo", 3.665, 8.481, 11.545], ["Mo", 8.956, 12.972, 11.548], ["Mo", 3.733, 12.975, 11.552], ["Mo", 3.645, 4.045, 11.56], ["Mo", 7.425, 6.273, 12.248], ["Mo", 2.198, 6.287, 12.274], ["Mo", 7.458, 1.844, 12.289], ["Mo", 2.231, 1.849, 12.291], ["Mo", 2.253, 10.723, 12.322], ["Mo", 7.478, 10.721, 12.323], ["Mo", 6.033, 4.051, 12.908], ["Mo", 6.043, 8.486, 12.91], ["Mo", 0.817, 8.495, 12.913], ["Mo", 0.8, 4.064, 12.934], ["Mo", 0.834, 12.978, 12.949], ["Mo", 6.057, 12.971, 12.95], ["Mo", 9.812, 6.277, 13.598], ["Mo", 4.594, 6.269, 13.599], ["Mo", 4.606, 1.833, 13.605], ["Mo", 9.831, 1.833, 13.607], ["Mo", 9.842, 10.726, 13.629], ["Mo", 4.619, 10.724, 13.63], ["Mo", 8.411, 8.493, 14.26], ["Mo", 8.407, 4.055, 14.263], ["Mo", 3.189, 8.496, 14.264], ["Mo", 3.185, 4.055, 14.268], ["Mo", 8.43, 12.97, 14.274], ["Mo", 3.205, 12.969, 14.274], ["Mo", 6.976, 6.27, 14.938], ["Mo", 1.748, 6.276, 14.946], ["Mo", 1.766, 10.73, 14.953], ["Mo", 6.989, 1.825, 14.953], ["Mo", 6.991, 10.727, 14.953], ["Mo", 1.764, 1.825, 14.958], ["Mo", 0.334, 8.5, 15.611], ["Mo", 5.562, 8.498, 15.611], ["Mo", 0.335, 4.048, 15.611], ["Mo", 5.564, 4.045, 15.613], ["Mo", 5.579, 12.962, 15.625], ["Mo", 0.35, 12.961, 15.626]], "upper_crystal": {"fills_the_heights_above_A": 15.957, "vectors_A": [[0.0, -4.4559, 0.0], [5.225, 0.0, 0.0], [-1.425, 2.2279, 0.6717]], "atoms_A": [["Mo", 10.786, 12.96, 15.621]]}}, "run_times": ["relaxations of the guest in the boundary's holes, on the learned potential PET-MAD (282 atoms): 1,142 s on 32 vCPUs (AMD EPYC).", "r²SCAN relaxation of the boundary with its guest, in our DFT code (282 atoms): 19 s on one H200.", "r²SCAN single points of the grains' perfect crystals, in our DFT code, 2 runs (1 atoms): 9 to 13 s each on one H200.", "r²SCAN relaxation of the clean boundary, in our DFT code (280 atoms): 13 s on one H200.", "relaxations of the guest in the perfect crystal's holes, on the learned potential PET-MAD (145 atoms): 72 s on 32 vCPUs (AMD EPYC).", "r²SCAN relaxation of the guest in the perfect crystal, in our DFT code, 3 runs (144 to 145 atoms): 22 to 33 s each on one H200.", "r²SCAN single point of the perfect supercell, in our DFT code, 2 runs (144 atoms): 8 to 79 s each on one H200.", "r²SCAN single point of the guest in the perfect crystal, in our DFT code (145 atoms): 90 s on one H200.", "PBEsol relaxation of the bulk, in our DFT code (1 atoms): 7 s on 16 vCPUs (AMD EPYC).", "PBEsol single point of the guest in the perfect crystal, in our DFT code (145 atoms): 57 s on one H200.", "PBEsol single point of the perfect supercell, in our DFT code (144 atoms): 38 s on one H200.", "RPBE relaxation of the bulk, in our DFT code (1 atoms): 9 s on 16 vCPUs (AMD EPYC).", "RPBE single point of the guest in the perfect crystal, in our DFT code (145 atoms): 58 s on one H200.", "RPBE single point of the perfect supercell, in our DFT code (144 atoms): 38 s on one H200.", "r²SCAN single point of the bicrystal with its guests, in our DFT code (282 atoms): 158 s on one H200.", "PBEsol single point of the bicrystal with its guests, in our DFT code (282 atoms): 87 s on one H200.", "PBEsol single points of the grains' perfect crystals, in our DFT code (1 atoms): 11 s on one H200.", "RPBE single point of the bicrystal with its guests, in our DFT code (282 atoms): 87 s on one H200.", "RPBE single points of the grains' perfect crystals, in our DFT code (1 atoms): 14 s on one H200.", "r²SCAN single point of the bicrystal, in our DFT code (280 atoms): 155 s on one H200.", "PBEsol single point of the bicrystal, in our DFT code (280 atoms): 84 s on one H200.", "RPBE single point of the bicrystal, in our DFT code (280 atoms): 87 s on one H200.", "r²SCAN transmission in our DFT code, 2 runs (406 to 407 atoms): 482 to 487 s each on one H200.", "PBEsol transmission in our DFT code, 2 runs (406 to 407 atoms): 444 to 452 s each on one H200.", "LAK transmission in our DFT code, 2 runs (406 to 407 atoms): 507 to 528 s each on one H200.", "r²SCAN relaxation of the boundary with its guests taken out again, in our DFT code (280 atoms): 25 s on one H200."]}